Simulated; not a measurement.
{"formula": "TaNi5Zn2", "space_group": "I4/mmm", "property": "orbital make-up of the electronic states", "method": {"name": "r²SCAN, with Löwdin's projections of the states", "program": "our DFT code", "known_error": "In our tests on 61 crystals, our DFT code and VASP agreed within 0.05 eV on a centre and 1 point on a share nine times in ten, but another choice of orbitals often changes a share by 10 to 60% of itself, and typically moves a centre by 0.1 eV, or by 0.3 for an early metal's d and 0.7 for a metal's p."}, "notes": ["Our DFT code projects the states on free atoms' orbitals, made orthogonal by Löwdin's method, and our own script averages over energy, so counts and shares are approximate.", "A shell's centre is the mean energy of the middle 80% of its filled states, over all its element's atoms, and its marks are the means around their 10% and 90% points. Its count includes its share of the bonds, so a formally empty shell has one too.", "In our tests against measurement (in arXiv:1505.05245 and arXiv:2007.11150), r²SCAN put the d states of Zn and Cd 1.6 to 3.2 eV too high.", "Energies are from the Fermi level, and states are counted down to −12 eV, or −17 for Ta 5d and Zn 3d. A shell may have gaps between its marks, so its centre is a mean and needn't be a level. Weight in a distant band can pull a mark far out, and the centre too.", "Densities of states are of both spins, and are converged to about 5%, except beside narrow peaks and in dips. Those at the Fermi level are averaged over about 0.1 eV, so beside a steep edge they take in its tail.", "The rest of the states lies in shells that aren't named, such as most elements' outer s, or in no orbital, as between the atoms. Most metals' empty p shells aren't projected on, so their neighbours' counts and shares take in part of that weight.", "These states are calculated without spin–orbit coupling, which would split Ta 5d."], "values": {"filled_shells": {"Ta 5d": {"electrons_per_atom": 4.1, "centre_eV": -3.42, "lower_mark_eV": -5.2, "upper_mark_eV": -1.1}, "Ni 3d": {"electrons_per_atom": 8.9, "centre_eV": -2.02, "lower_mark_eV": -3.8, "upper_mark_eV": -0.8}, "Zn 3d": {"electrons_per_atom": 10.0, "centre_eV": -7.44, "lower_mark_eV": -8.0, "upper_mark_eV": -6.7}}, "states_at_the_fermi_level_per_eV_per_atom": 0.32, "mean_states_per_eV_per_atom_in_ranges_from_the_fermi_level": {"−1.5 to 0 eV": 1.38, "−0.3 to 0 eV": 0.54, "0 to 0.3 eV": 0.26, "0 to 1.5 eV": 0.47}, "shares_at_the_fermi_level_percent": {"Ni 3d": 54, "Ta 5d": 17, "Zn 3d": 1, "the rest": 29}, "states_at_the_fermi_level_per_eV_per_atom_of_its_element": {"Ta 5d": 0.43, "Ni 3d": 0.27, "Zn 3d": 0.008}}, "structure": {"cell": {"a": 3.665, "c": 14.05}, "sites": [["Ta", "2a", 0, 0, 0], ["Ni", "2b", 0, 0, 0.5], ["Ni", "8g", 0, 0.5, 0.126], ["Zn", "4e", 0, 0, 0.253]], "relaxed_in": "r²SCAN", "starting_structure": "a calculated one from the Alexandria database"}, "ground_state": {"method": "r²SCAN", "program": "our DFT code", "energy_above_hull_meV_per_atom": 0, "magnetic_order": "none"}, "notes_on_the_results": {"notes": ["Within 1.5 eV of the Fermi level the density of states, per eV and atom and averaged over about 0.1 eV, is highest (2.46) at −1.25 eV. It stays above half of that from −2.33 to −0.88 eV, which reaches beyond those 1.5 eV. Within 1.5 eV of the Fermi level it is lowest (0.14) at +0.45 eV."]}, "run_times": {"this_property": ["Our DFT code, r²SCAN single point with density of states (8 atoms, 10×10×10 k-mesh, 19×19×19 k-mesh for the density of states): 19 s on 16 vCPUs (AMD EPYC)."]}}